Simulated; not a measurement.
{"formula": "Cu6Au5Zn", "space_group": "Immm", "property": "plasma frequency and Fermi velocity", "method": {"name": "r²SCAN", "program": "The DFT code and BoltzTraP2 26.3.1", "known_error": "In our tests on 28 metals, its plasma frequencies missed the measured ones by 13% in the median and were mostly too high, most of all in the magnets Fe and FeSn, at 1.7 and 2.6 times the measured."}, "notes": ["BoltzTraP2 interpolated the bands from 4063 irreducible k-points. The sums over the Fermi surface are at 300 K, without spin–orbit coupling. The plasma frequency is Drude's, unscreened. All electrons are taken to have one mean free path λ, which isn't calculated. Correlations that make electrons heavier are left out."], "values": {"plasma_frequency_eV": 7.8, "rms_fermi_velocity_1e5_m_per_s": 10.9, "resistivity_times_mean_free_path_1e-16_ohm_m2": 9.06, "lowest_plasma_frequency_eV": 7.5, "highest_plasma_frequency_eV": 8.12, "resistivity_times_mean_free_path_along_best_axis_1e-16_ohm_m2": 8.45, "resistivity_times_mean_free_path_along_worst_axis_1e-16_ohm_m2": 9.76}, "structure": {"cell": {"a": 3.96, "b": 7.229, "c": 11.945}, "sites": [["Cu", "4g", 0, 0.2485, 0], ["Cu", "8l", 0, 0.2495, 0.335], ["Au", "2b", 0, 0.5, 0.5], ["Au", "4i", 0, 0, 0.1698], ["Au", "4j", 0.5, 0, 0.342], ["Zn", "2c", 0.5, 0.5, 0]], "relaxed_in": "r²SCAN", "starting_structure": "a calculated one from the Alexandria database"}, "ground_state": {"method": "r²SCAN", "program": "dft", "energy_above_hull_meV_per_atom": 15, "magnetic_order": "none"}, "notes_on_the_results": {"notes": ["The plasma frequency is 8.12 eV along c, 7.76 along a and 7.50 along b, with a root mean square of 7.80. On their own k-mesh, these sums have 0.28 states per eV and atom at the Fermi level.", "The resistivity times λ is 8.45 × 10⁻¹⁶ Ω m² along c, 9.06 along a and 9.76 along b, with a harmonic mean of 9.06."]}, "run_times": {"this_property": ["r²SCAN single point with band energies, 15 runs (12 atoms, 300 k-points): from 11 s (bands at 93 k-points) to 44 s (bands at 677 k-points) on 16 vCPUs, summing to 7.8 min.", "BoltzTraP2, band interpolation and Boltzmann transport, 4 runs (12 atoms, 6 bands): from 11 s (93 irreducible k-points) to 18 s (1,319 irreducible k-points) on 4 vCPUs (AMD EPYC), summing to 52 s.", "BoltzTraP2, band interpolation and Boltzmann transport (12 atoms, 6 bands, 4,063 irreducible k-points): 55 s on 32 vCPUs (AMD EPYC).", "Together these used 2.6 vCPU-hours."]}}